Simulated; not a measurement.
{"formula": "AlV3O9", "space_group": "C2/c", "property": "Bader charges", "method": {"name": "r²SCAN, with Bader's analysis of the density", "program": "our DFT code", "known_error": "In our tests on over 100 crystals, our DFT code's and VASP's mean charges of an element differed by 0.01 e in the median, and by about 0.3 e at most, in perchlorates, where our DFT code's match a calculation with all the electrons."}, "notes": ["Sites are numbered by element in the order of the structure's list, and are given only where an element's atoms differ by 0.05 e or more.", "A Bader charge is not an oxidation state: in a salt it's usually smaller, and in an alloy it also counts how the atoms share the space.", "Our own script averages the atoms' charges, and gives any maximum of the density on a bond between two like atoms of a non-metal or metalloid to those atoms.", "The remaining notes are on the crystal's structure and ground state.", "In our tests on thirteen oxides of pentavalent V, the gap in r²SCAN was from 13% narrower than the measured one to 30% wider, and more often wider."], "values": {"mean_charges_e": {"Al": 2.61, "V": 2.32, "O": -1.06}, "charges_of_unlike_sites_e": {"O1": -1.04, "O2": -1.03, "O3": -1.09, "O4": -1.07, "O5": -1.07}, "mean_basin_volumes_Å3": {"Al": 3.2, "V": 7.7, "O": 17.1}}, "structure": {"cell": {"a": 13.838, "b": 6.852, "c": 9.839, "beta": 125.85}, "sites": [["Al", "4c", 0.25, 0.25, 0], ["V", "4e", 0, 0.4857, 0.25], ["V", "8f", 0.1248, 0.1031, 0.1823], ["O", "4a", 0, 0, 0], ["O", "8f", 0.0733, 0.3337, 0.1937], ["O", "8f", 0.1033, 0.3762, 0.9075], ["O", "8f", 0.1693, 0.0355, 0.8475], ["O", "8f", 0.2333, 0.1294, 0.1586]], "relaxed_in": "r²SCAN", "starting_structure": "a calculated one from the Alexandria database"}, "ground_state": {"method": "r²SCAN", "program": "our DFT code", "energy_above_hull_meV_per_atom": 5, "magnetic_order": "none"}, "notes_on_the_results": {"notes": ["The basins leave out 5% of the cell, where the density is under 0.001 electrons per bohr³."]}, "run_times": {"this_property": ["Our DFT code, r²SCAN single point with Bader charges (26 atoms, 108 k-points): 18 s on 16 vCPUs (Intel Xeon)."]}}